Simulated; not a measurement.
{"material": "amorphous Co₆₃Fe₂₆B₁₁", "nominal_atomic_percent": {"B": 11.0, "Co": 63.0, "Fe": 26.0}, "how_its_cells_were_made": "The learned potential PET-OMat-S 1.0 cooled 4 melts of about 100 atoms (starting temperature 2600 to 2800 K) at 71 to 76 K/ps, with its pressure corrected to DFT's, to 45% of their starting temperature, and then to 300 K in a few ps. VASP, in r²SCAN at one k-point, with collinear spin from a ferromagnetic start, then relaxed each glass's atoms and volume at 0 K. So fast a quench leaves more disorder than a real glass has, and the composition may really crystallise or unmix.", "cell": "Number 2 of 4. One cell's values scatter about the glass's.", "atoms_in_the_cell": {"B": 11, "Co": 63, "Fe": 26}, "structure": {"method": "A learned potential's quench, relaxed in r²SCAN by VASP.", "cubic_cell_side_angstrom": 10.216, "positions_angstrom": {"B": [[8.64, 3.57, 6.46], [4.9, 0.2, 0.17], [9.24, 9.08, 1.9], [0.37, 6.79, 5.31], [2.84, 3.36, 6.22], [8.96, 6.95, 10.07], [6.67, 7.28, 4.31], [0.84, 8.43, 8.28], [7.27, 0.38, 3.18], [5.82, 1.32, 2.75], [6.11, 7.7, 2.61]], "Co": [[3.9, 2.36, 1.84], [4.13, 7.21, 1.65], [9.01, 2.41, 4.75], [3.67, 6.07, 9.62], [5.57, 1.78, 8.44], [2.27, 7.66, 5.2], [9.96, 2.62, 2.11], [10.13, 7.43, 1.43], [8.32, 10.15, 5.3], [4.16, 0.84, 3.78], [4.12, 9.95, 8.53], [3.25, 3.33, 3.99], [9.54, 5.19, 1.29], [8.22, 5.5, 7.24], [9.95, 4.86, 5.76], [6.05, 6.26, 0.74], [1.77, 3.9, 2.21], [6.1, 1.74, 0.76], [1.73, 10.18, 9.32], [6.32, 6.04, 6.12], [0.86, 9.85, 1.53], [5.76, 9.65, 1.88], [7.14, 3.98, 5.1], [0.58, 5.96, 3.46], [7.65, 2.37, 2.76], [7.21, 7.45, 8.93], [3.7, 1.76, 9.82], [5.66, 5.81, 3.4], [6.59, 1.53, 4.74], [0.31, 0.62, 5.22], [7.97, 6.44, 2.52], [1.75, 1.85, 0.81], [6.9, 4.39, 1.82], [7.85, 1.78, 6.75], [10.07, 8.6, 6.25], [3.24, 1.56, 7.46], [2.08, 5.1, 5.47], [0.88, 3.32, 4.27], [1.15, 6.65, 7.12], [1.95, 5.92, 1.22], [5.69, 5.73, 8.44], [5.37, 8.08, 7.43], [8.15, 0.42, 1.18], [7.42, 8.11, 6.11], [2.0, 9.72, 4.09], [4.82, 2.37, 5.9], [3.14, 5.98, 3.58], [8.29, 3.06, 0.51], [9.95, 0.69, 7.8], [0.42, 3.81, 10.17], [1.48, 2.27, 8.69], [9.94, 1.34, 10.1], [1.78, 1.52, 3.04], [7.81, 8.72, 3.3], [4.64, 7.31, 5.27], [2.49, 1.54, 5.32], [8.14, 9.54, 7.74], [8.59, 6.57, 4.81], [9.27, 7.34, 8.04], [3.67, 6.06, 7.1], [5.48, 3.25, 3.4], [9.33, 3.37, 8.31], [1.71, 4.48, 7.88]], "Fe": [[6.61, 9.81, 9.49], [9.48, 0.56, 3.19], [6.08, 0.13, 6.88], [10.1, 8.38, 3.87], [4.05, 3.82, 7.97], [0.67, 6.18, 9.45], [7.84, 1.55, 9.04], [3.26, 9.99, 1.47], [0.62, 2.63, 6.54], [1.74, 9.95, 6.89], [4.05, 8.58, 3.47], [2.78, 3.95, 10.15], [6.63, 3.72, 7.56], [2.16, 8.09, 0.09], [5.96, 9.42, 4.59], [7.94, 5.15, 9.62], [3.9, 9.65, 5.89], [4.6, 4.65, 5.38], [4.92, 8.14, 9.86], [5.51, 3.86, 10.04], [7.54, 8.15, 0.92], [8.93, 4.38, 3.42], [9.57, 9.08, 9.77], [4.2, 4.75, 1.81], [1.95, 7.87, 2.57], [2.9, 8.05, 7.96]]}}, "density": {"method": "The volume that VASP's r²SCAN gave after the learned potential's quench.", "known_error": "Against 31 measured amorphous metals it was 3% high on average, and its root-mean-square error in a change was 9%.", "g_per_cm3": 8.23}}